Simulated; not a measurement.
{"title": "the first reaction of F₂ near the Si–Si back bond of (*Si)₂(*SiH)SiF, on Si(100)-(2×1), with one H on each dimer atom", "sort": "an etchant's first reaction at a bond", "process": "chemical etching, by neutral molecules or atoms in a vacuum, with no ions, light or solvent", "equation": "the surface + F₂(g) → F (on a further Si45 and a further Si54) + F (on its neighbour Si48), with the surface's Si45–Si54 parted", "notation": "A star marks an atom that is bound to the rest of the solid, a dot a dangling bond, and (g) one molecule or atom in the gas.", "surface": "Si(100)-(2×1), with one H on each dimer atom. On the reacting Si atom, F took the place of H.", "molecules": ["F₂, fluorine"], "method": {"slab": "The slab was cut from the bulk crystal, with 7 atomic layers and an H-capped back. The lowest 2 layers and their H are held. For this record DFT relaxed all but the 32 held atoms of the slab's 80 (Si₅₆H₂₃F), in a periodic cell of 10.87 by 10.87 Å at 90° (1.18 nm²) that is 25 Å high.", "dft": "Plane-wave PAW DFT, with a cutoff of 570 eV (around which the plane waves fade out), a 2×2 mesh of k-points shifted from Γ by 0.5 and 0.5 of a step, Gaussian smearing of 0.01 eV and a dipole correction. Each gas is one molecule in a box, at the same cutoff. Structures were converged on r²SCAN+rVV10's own forces, to 0.03 eV/Å unless a doubt says otherwise, by our optimiser, in which a learned potential only chooses the next point. Each energy is then a single point with a search for lower electronic states, magnetic ones included. The values in HSE06-D3(BJ), rev-vdW-DF2, RPBE and ωB97M-V are such single points on r²SCAN+rVV10's structures, and not those methods' own minima or saddles. RPBE has no dispersion term, so can put a state that dispersion binds, as it does a large adsorbed molecule, far too high.", "search": "Paths were searched with the potential PET-MAD (PET-MAD-S 1.6, learned from r²SCAN without spin), with D3(BJ) added. From 5 choices of reacting atoms it relaxed 80 poses with the bonds half made, tried to climb from 16 of them to saddles, and drove the bonds from 10 other starts, and found 10 paths, repeats included. The choices were of these sorts: end on; side on. One of the lowest paths was then tried in DFT. A lower path, or another reaction altogether, may exist. Any barrier between the gas and the path's start wasn't searched for in DFT. Beside those counts, a second search from 40 new starts, with another learned potential, offered DFT no further path. Paths that begin after some other reaction were refused.", "zero_point_terms": "They are harmonic, from the vibrations of 10 atoms at and around the reacting bonds, with all the others held.", "warnings": "The optimiser's points go through the program's interface for dynamics, which can warn of a trajectory's energy whenever the search jumps to an unrelated structure. A real change of electronic state at a given structure shows against its single point, and is then listed as a doubt."}, "known_errors": ["Where 17 saddles from the same search were set against experiments, mostly for small molecules on silicon and metals, r²SCAN+rVV10's energy from the gas was off by 0.38 eV on average (70% of their mean size), and too low in 16. Against seven measured activation energies of eliminations from silanes, halodisilanes and germanes in the gas, r²SCAN+rVV10 with zero-point terms was off by 0.18 eV on average (8%), and missed our mark on the changes between like reactions (0.28 eV off, or about 100% of their mean size). On those molecules ωB97M-V (7%) and CCSD(T) (5%) met our marks. The highest step of one atom's removal didn't predict the measured activation energies of eight whole etches of Si and SiO₂, and missed our mark. Three of those, all by halogens or their atoms, had a stage for which no path to a stable product was found, and the other five were off by 0.8 eV on average (about 80%).", "In a random 44 steps with a whole barrier, a harder search from another seed moved that by a mean 0.04 eV (3%), and lowered no highest saddle by over 0.05 eV, but in two it found only a barrier 0.3 or 0.5 eV (5 or 48%) higher. Of eight with a partial or stray path, it lowered one by 1.05 eV (75% of those barriers' mean). Of 11 with no barrier, it gave a saddle in one. ", "Energies are electronic ones, extrapolated to no smearing, with no zero-point, thermal or entropy terms and no spin–orbit coupling. They hold for this slab and coverage, and the slab's size wasn't varied for this case.", "Only this bond was searched, so the etchant may react more easily at another. "], "doubts": ["This is the flat monohydride, whereas a wafer that was last cleaned in HF is rougher and richer in H.", "Some of these results are doubtful; see the notes after them."], "reacting_bonds": {"mechanism_searched": "A search for the cleavage of just this bond found no path from the whole etchant and surface. So this one asked only for one F–F bond's parting beside it, and the equation tells what followed.", "how_the_search_began": "end on", "bonds_to_break": ["F81–F82"], "pairs_that_the_search_drew_together": ["Si49–F81"]}, "outcome": "No barrier was found along this path. DFT followed it downhill to the reacted state. It starts 0.05 eV below the reactants apart, with the gas's nearest atom 2.8 Å from one of the surface's.", "values": [{"quantity": "barrier from the path's start to its end", "definition": "No saddle was found, in r²SCAN+rVV10. The other methods didn't test that.", "eV": {"r²SCAN+rVV10": 0.0}}, {"quantity": "reaction energy", "definition": "The energy of the path's end less that of the reactants apart. It's negative where the step releases energy. The product is the minimum in which this path ends, and may not be the lowest.", "eV": {"r²SCAN+rVV10": -5.65, "HSE06-D3(BJ)": -5.39, "rev-vdW-DF2": -5.44, "RPBE": -4.71, "ωB97M-V": -5.77}, "agreement": "The slab's 4 methods with dispersion agree on the sign, and span 0.38 eV, or 7% of r²SCAN+rVV10's value. RPBE, without dispersion, has the same sign as r²SCAN+rVV10.", "zero_point_term_to_add_eV": {"r²SCAN+rVV10": 0.05}}], "states": {"about": "All of these are r²SCAN+rVV10's, unless a key names another method. An atom's number is its place in the cell, and a bonded neighbour is any atom within about 1.3 times the sum of the covalent radii, which at a saddle can be a mere contact. Energies count from the surface before the step, with any arriving gas far away. Stiff vibrations are the harmonic ones above 1300 cm⁻¹, of the atoms around the reacting bonds alone. Bader's charges are left out where their basins were doubtful, and on a slab with covalent bonds between like atoms, where their signs can mislead. Löwdin's are on another scale, and are too positive by the electrons that their orbitals miss, as their mean shows. A slab's gap and edges are those of the whole thin slab at its k-points, surface states and underside included, so they aren't the material's own. Those points omit Γ, so they can overstate even the slab's gap, and serve only to compare states. Where a molecule has no bound empty level, its LUMO is a state of its box. The dipole is the whole cell's, and is positive where its positive end is on top.", "in_order": [{"state": "the surface before the step", "is": "a minimum", "stiff_vibrations_per_cm": [2159], "bonded_neighbours_Å": {"Si49": "F80 1.61, Si48 2.35, Si41 2.35, Si52 2.41"}, "loewdin_charges_e": {"Si49": 0.7, "mean of all atoms": 0.04}, "gap_eV": {"r²SCAN+rVV10": 1.65, "HSE06-D3(BJ)": 2.08}, "band_edges_from_the_vacuum_eV": {"r²SCAN+rVV10": {"highest_filled": -5.43, "lowest_empty": -3.78}, "HSE06-D3(BJ)": {"highest_filled": -5.68, "lowest_empty": -3.6}}, "dipole_e_Å": -0.09}, {"state": "the arriving gas", "is": "a molecule of F₂", "lengths_Å": {"F81–F82": 1.4}, "bonded_neighbours_Å": {"F81": "F82 1.40", "F82": "F81 1.40"}, "loewdin_charges_e": {"F81": 0.02, "F82": 0.02, "mean of all atoms": 0.02}, "homo_lumo_gap_eV": {"r²SCAN+rVV10": 4.73, "HSE06-D3(BJ)": 7.19}}, {"state": "the path's start", "is": "no minimum, but the point from which DFT's free relaxation began, as the potential's search placed it", "energy_eV": -0.05, "lengths_Å": {"F81–F82": 1.4, "Si49–F81": 5.29}}, {"state": "the path's end", "is": "a minimum", "energy_eV": -5.65, "lengths_Å": {"F81–F82": 2.68, "Si49–F81": 4.82}, "stiff_vibrations_per_cm": [2158], "bonded_neighbours_Å": {"Si49": "F80 1.62, Si48 2.35, Si41 2.36, Si52 2.40", "F81": "Si54 1.74, Si45 1.84", "F82": "Si48 1.70"}, "loewdin_charges_e": {"Si49": 0.66, "F81": -0.39, "F82": -0.53, "mean of all atoms": 0.04}, "gap_eV": {"r²SCAN+rVV10": 1.3, "HSE06-D3(BJ)": 1.72}, "dipole_e_Å": -0.12, "other_bonds_since_the_reactants": "Si45–F81, Si48–F82 and Si54–F81 formed, and Si45–Si54 parted"}]}, "structures": {"about": "Positions in Å of the reacting groups and the atoms that hold them, with the vacuum along +z. The minima and saddles are r²SCAN+rVV10's. The slab is periodic in its plane, so two bonded atoms may be printed a cell apart.", "the path's start": "Si41 4.15 6.73 13.73; Si45 -1.44 6.87 13.73; Si48 1.43 4.00 13.72; Si49 3.23 4.92 14.92; Si52 4.94 3.22 14.95; Si54 -0.50 8.66 14.95; F80 2.81 5.34 16.43; F81 -0.34 6.54 18.47; F82 -1.41 6.12 19.27", "the path's end": "Si41 4.15 6.69 13.71; Si45 -1.62 6.62 13.53; Si48 1.20 4.22 14.20; Si49 3.30 4.91 15.02; Si52 4.93 3.16 14.95; Si54 -0.33 9.15 15.20; F80 3.18 5.42 16.55; F81 -0.78 7.49 14.92; F82 0.32 5.08 15.37"}, "notes_on_the_results": {"doubts": ["By the path's end, Si45–Si54 parted too. The search didn't ask for that, and the energies include it."]}, "run_times": ["r²SCAN+rVV10 relaxation, with the learned potential PET-MAD choosing the steps, 5 runs (80 to 82 atoms): 23 to 94 s each on 16 vCPUs (AMD EPYC, Intel Xeon).", "r²SCAN+rVV10 single point, with a search for lower electronic states, 7 runs (80 to 82 atoms): 44 to 136 s each on 16 vCPUs (AMD EPYC, Intel Xeon).", "search for the step's paths with the learned potential PET-MAD and D3(BJ), 2 runs (82 atoms): 386 to 4,301 s each on 16 vCPUs (AMD EPYC).", "starts for a second search with the learned potential PET-MAD and D3(BJ), 2 runs (82 atoms): 342 to 363 s each on 8 vCPUs (AMD EPYC).", "searches for saddles and their ends with a learned potential, and not DFT, 2 runs (82 atoms): 63 to 201 s each on one shared H100.", "search for the lowest product with the learned potential PET-MAD and D3(BJ) (82 atoms): 159 s on 16 vCPUs (AMD EPYC).", "r²SCAN+rVV10 relaxation of a molecule in the DFT code, with the learned potential PET-MAD choosing the steps (2 atoms): 16 s on 8 vCPUs (AMD EPYC).", "r²SCAN+rVV10 single point of a molecule in the DFT code, with a search for lower electronic states (2 atoms): 18 s on 8 vCPUs (AMD EPYC).", "rev-vdW-DF2 single point of a molecule in the DFT code, with a search for lower electronic states (2 atoms): 8 s on 8 vCPUs (AMD EPYC).", "RPBE single point of a molecule in the DFT code, with a search for lower electronic states (2 atoms): 5 s on 8 vCPUs (AMD EPYC).", "HSE06-D3(BJ) single point of a molecule in the DFT code, with a search for lower electronic states (2 atoms): 14 s on 8 vCPUs (AMD EPYC).", "ωB97M-V single point of a molecule in the DFT code, with a search for lower electronic states (2 atoms): 33 s on 8 vCPUs (AMD EPYC).", "rev-vdW-DF2 single point, with a search for lower electronic states, 4 runs (80 to 82 atoms): 32 to 80 s each on 16 vCPUs (AMD EPYC, Intel Xeon).", "RPBE single point, with a search for lower electronic states, 4 runs (80 to 82 atoms): 26 to 91 s each on 16 vCPUs (AMD EPYC, Intel Xeon).", "HSE06-D3(BJ) single point, with a search for lower electronic states, 4 runs (80 to 82 atoms): 15 to 17 s each on one H200.", "ωB97M-V single point, with a search for lower electronic states (80 atoms): 31 s on one H100.", "ωB97M-V single point, with a search for lower electronic states, 3 runs (80 to 82 atoms): 30 to 32 s each on one H200.", "r²SCAN+rVV10 force constants by finite differences in the DFT code, 4 runs (80 to 82 atoms): 676 to 994 s each on 16 vCPUs (AMD EPYC 9755).", "r²SCAN+rVV10 force constants by finite differences in the DFT code (2 atoms): 20 s on 8 vCPUs (AMD EPYC).", "r²SCAN+rVV10 search for saddles and their ends in the DFT code, with the learned potential PET-MAD choosing the steps (82 atoms): 313 s on 16 vCPUs (Intel Xeon).", "search for open lines to the bond with the learned potential PET-MAD and D3(BJ) (82 atoms): 518 s on 16 vCPUs (AMD EPYC).", "r²SCAN+rVV10 search for a direct attack in the DFT code, with the learned potential PET-MAD choosing the steps (82 atoms): 302 s on 16 vCPUs (AMD EPYC).", "search for an intact product with the learned potential PET-MAD and D3(BJ) (82 atoms): 194 s on 16 vCPUs (Intel Xeon)."]}